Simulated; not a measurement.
{"formula": "C32H28Cl2CuN4", "space_group": "P-1", "property": "magnetic ground state among collinear orders", "method": {"name": "r²SCAN+rVV10", "program": "dft", "known_error": "On insulators without a U in our tests, it told rightly whether a magnet has a net moment or is an antiferromagnet in 124 of 135, missed measured ordered moments by 0.4 μB on average, and gave an order to 9 of 22 that really have none. Its competing phases and elements may have used any of our builds. Put on one zero, their energies agreed within 0.13 meV per atom in nine of ten, but about one magnetic run in fifty ended in another state."}, "notes": ["The moments are spins alone, and a site's is that within a sphere whose radius is about 0.4 of its atom's shortest bond.", "A label such as N1 counts that element's sites, in the structure's order.", "r²SCAN binds monovalent Cu in halides too weakly against divalent Cu and the metal, by 0.3 to 0.5 eV for each Cu atom in our tests against measurement. So it makes the real CuCl, CuBr and CuI unstable, and halides with less Cu too stable.", "Without a U, the gap in r²SCAN+rVV10 of a compound with moments on an open d shell can be several times too narrow."], "caution": "Some of these results are doubtful; see the notes after them.", "structure": {"cell": {"a": 5.901, "b": 7.276, "c": 15.465, "alpha": 101.86, "beta": 96.67, "gamma": 93.99}, "sites": [["N", "2i", 0.1992, 0.2005, 0.0838], ["N", "2i", 0.4864, 0.4185, 0.1346], ["H", "2i", 0.016, 0.9128, 0.5755], ["H", "2i", 0.1103, 0.6557, 0.2931], ["H", "2i", 0.1478, 0.3831, 0.5288], ["H", "2i", 0.1739, 0.4804, 0.8141], ["H", "2i", 0.198, 0.8381, 0.448], ["H", "2i", 0.2573, 0.2328, 0.3427], ["H", "2i", 0.2467, 0.8799, 0.8893], ["H", "2i", 0.2466, 0.4988, 0.9295], ["H", "2i", 0.2383, 0.5705, 0.6824], ["H", "2i", 0.343, 0.3126, 0.8517], ["H", "2i", 0.4051, 0.0443, 0.6511], ["H", "2i", 0.442, 0.2684, -0.0007], ["H", "2i", 0.433, 0.1794, 0.4622], ["H", "2i", 0.5191, 0.0265, 0.8084], ["Cu", "1a", 0, 0, 0], ["C", "2i", 0.0242, 0.1879, 0.2213], ["C", "2i", 0.0676, 0.9046, 0.6442], ["C", "2i", 0.0863, 0.1779, 0.3104], ["C", "2i", 0.1889, 0.2694, 0.173], ["C", "2i", 0.1949, 0.888, 0.8205], ["C", "2i", 0.2715, 0.6455, 0.3325], ["C", "2i", 0.2859, 0.9782, 0.6863], ["C", "2i", 0.3074, 0.4599, 0.8651], ["C", "2i", 0.3099, 0.3729, 0.5677], ["C", "2i", 0.3219, 0.7488, 0.4196], ["C", "2i", 0.3495, 0.9691, 0.7747], ["C", "2i", 0.3676, 0.4093, 0.2054], ["C", "2i", 0.3599, 0.4778, 0.6546], ["C", "2i", 0.3791, 0.2923, 0.0631], ["C", "2i", 0.4296, 0.5293, 0.2947], ["C", "2i", 0.4694, 0.2601, 0.5302], ["Cl", "2i", 0.1595, 0.7777, 0.0683]], "relaxed_in": "r²SCAN+rVV10", "starting_structure": "a measured one from the Crystallography Open Database"}, "values": {"magnetic_order": "ferromagnetic", "kind_of_order_is_decided_in_this_method": false, "net_moment_μB_per_formula_unit": 1.0, "magnetisation_T": 0.018, "site_moments_μB": {"N1": 0.05, "Cu": 0.59, "Cl": 0.1}}, "ground_state": {"method": "r²SCAN+rVV10", "program": "dft", "energy_above_hull_meV_per_atom": 186}, "notes_on_the_results": {"notes": ["The lowest orders that were compared lie within 1 meV per magnetic atom of each other, so in this method the crystal would order only below about 10 K, if at all, unless other pairs of spins couple more strongly.", "The magnetic order is undecided, since the lowest states are too close to rank with confidence. One of them has opposed spins and no net moment, and the values are for another.", "This is the lowest state found from nine collinear starts. With the full k-points, and relaxed only where that promised a gain, the best other state, in which the share of Cu–Cu pairs that are opposed is all at 5.90 Å, none at 7.28 Å and all at 15.46 Å, lies within 0.1 meV per Cu of it."]}}